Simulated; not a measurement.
{"material": "amorphous Zr₆₆Ta₃₄", "nominal_atomic_percent": {"Ta": 34.0, "Zr": 66.0}, "how_its_cells_were_made": "The learned potential PET-MAD-S 1.6 cooled 6 melts of about 100 atoms (starting temperature 2200 to 2600 K) at 19 to 52 K/ps, with its pressure corrected to DFT's, to 45% of their starting temperature, and then to 300 K in a few ps. VASP, in r²SCAN at one k-point, without spin, then relaxed each glass's atoms and volume at 0 K. So fast a quench leaves more disorder than a real glass has, and the composition may really crystallise or unmix.", "cell": "Number 5 of 5. One cell's values scatter about the glass's.", "atoms_in_the_cell": {"Ta": 34, "Zr": 66}, "structure": {"method": "A learned potential's quench, relaxed in r²SCAN by VASP.", "cubic_cell_side_angstrom": 12.932, "positions_angstrom": {"Ta": [[12.79, 7.2, 4.71], [3.02, 11.93, 6.53], [8.13, 2.78, 11.4], [2.51, 8.0, 3.78], [3.39, 6.28, 1.08], [7.84, 4.75, 7.0], [3.84, 10.17, 8.44], [2.48, 0.41, 11.93], [5.97, 11.25, 2.76], [11.69, 5.49, 2.61], [0.86, 6.14, 7.07], [5.22, 4.46, 6.3], [4.95, 0.03, 4.75], [6.72, 9.76, 0.12], [12.47, 8.18, 8.28], [10.15, 3.24, 3.39], [8.43, 10.43, 8.36], [1.94, 7.77, 12.27], [9.0, 2.71, 8.75], [2.79, 0.78, 1.91], [5.7, 1.0, 2.22], [2.99, 4.89, 8.35], [6.0, 4.71, 11.58], [0.18, 0.76, 0.54], [2.51, 4.32, 5.73], [10.68, 0.76, 2.02], [0.82, 4.98, 0.34], [1.08, 10.61, 8.81], [8.73, 5.32, 12.5], [0.16, 9.85, 3.87], [2.71, 10.53, 11.07], [0.32, 12.6, 3.09], [9.53, 12.48, 6.74], [2.67, 3.09, 0.41]], "Zr": [[6.89, 1.78, 6.48], [4.83, 9.64, 5.06], [8.15, 2.46, 1.33], [1.69, 9.19, 6.34], [7.58, 8.15, 10.73], [4.6, 8.24, 11.33], [3.77, 7.04, 6.41], [1.77, 1.34, 5.1], [7.32, 12.9, 12.64], [1.53, 10.84, 0.85], [7.16, 3.73, 4.15], [12.68, 9.06, 11.26], [0.44, 2.6, 11.13], [11.05, 10.81, 9.05], [6.3, 8.85, 7.72], [3.17, 5.34, 11.31], [6.1, 3.14, 9.11], [4.15, 9.03, 1.56], [8.23, 0.55, 4.02], [9.25, 10.77, 11.49], [2.36, 7.83, 9.22], [10.47, 8.34, 3.22], [0.31, 5.85, 10.06], [6.33, 6.92, 0.56], [6.07, 11.88, 7.19], [5.23, 1.8, 12.19], [0.41, 7.88, 1.74], [4.86, 6.1, 3.57], [8.99, 7.63, 7.65], [8.64, 5.68, 2.34], [3.24, 2.65, 10.11], [10.98, 9.38, 6.12], [0.27, 2.67, 2.61], [10.93, 3.38, 0.56], [12.45, 4.15, 5.19], [1.57, 0.52, 8.69], [6.1, 10.86, 10.4], [8.74, 11.32, 1.71], [5.53, 6.22, 8.81], [8.1, 0.16, 9.49], [9.35, 8.43, 0.48], [4.11, 2.85, 3.86], [9.95, 5.96, 5.08], [7.31, 8.74, 2.87], [10.75, 3.93, 10.71], [4.48, 11.72, 0.2], [10.57, 11.41, 3.99], [11.37, 0.99, 8.66], [11.64, 1.12, 5.12], [10.99, 5.19, 7.92], [2.9, 11.23, 3.56], [11.51, 6.45, 12.77], [0.56, 3.21, 7.84], [4.45, 0.04, 9.57], [12.85, 12.11, 11.17], [6.94, 6.92, 5.34], [11.6, 10.83, 0.96], [5.45, 4.05, 1.38], [7.93, 10.37, 5.28], [9.76, 2.63, 6.17], [3.84, 1.89, 7.08], [8.31, 5.4, 9.75], [10.39, 7.65, 10.21], [12.9, 11.79, 6.3], [10.3, 0.78, 11.91], [1.8, 5.15, 3.13]]}}, "density": {"method": "The volume that VASP's r²SCAN gave after the learned potential's quench.", "known_error": "Against 31 measured amorphous metals it was 3% high on average, and its root-mean-square error in a change was 9%.", "g_per_cm3": 9.35}, "resistivity": {"method": "Calculated by the Kubo–Greenwood formula, in r²SCAN without spin, by our plane-wave PAW DFT code, at 500 eV on a shifted 3×3×3 mesh. The formula's delta function is broadened to a half-width of 0.1 eV at 1/e of its height. The conductivity is averaged over the axes. The structure is VASP's relaxed one, with no thermal motion, so the temperature enters only by the Fermi function. Spin–orbit coupling, localisation beyond the cell, and a real sample's impurities, voids and surfaces are left out.", "known_error": "It narrowly missed our bar on 93 measured amorphous metals with under 40% of Mn, Fe and Co. It was about 10% low on average, and the root-mean-square error of the logarithm was 26% (32% among films), against 53% for one constant. By a split made afterwards, the 71 that are based on transition metals give 21% against 28%, with 83% of clearly different pairs in the right order, where our bar is 85%. All ten that measure over 300 µΩ cm came out at 0.4 to 0.7 of that. Only one of the 93 held nitrogen, and none was a boride or phosphide of an early transition metal.", "at_300_k_microohm_cm": 133.0, "at_other_broadenings_microohm_cm": {"0.05 eV": 132.0, "0.2 eV": 131.0, "0.4 eV": 128.0}, "notes_on_the_results": {"cautions": ["Among the checked alloys that were calculated at 100 to 200 µΩ cm, one constant did as well as this method (22%), so a small difference from another such alloy may not be real."]}}, "density_of_states": {"method": "Our sums over the same levels, in r²SCAN without spin, by our plane-wave PAW DFT code, each broadened by exp(−x²/s²) with s = 0.15 eV, and counting both spins.", "known_error": "It wasn't checked against measurements. A measured Sommerfeld coefficient is larger than the bare one, by the electrons' coupling to vibrations and spins.", "at_the_fermi_level_per_ev_and_atom": 1.1}, "run_times": ["r²SCAN ground state and Kubo–Greenwood sums in our DFT code (100 atoms): 467 s on 16 vCPUs (AMD EPYC)."]}